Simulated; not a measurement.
{"formula": "CuNbO3", "space_group": "C2/m", "property": "point defect", "of": {"defect": "N on O's site", "site": ["O", "4i", 0.1287, 0, 0.4435]}, "method": {"name": "r²SCAN supercell at one k-point, searched from several starting structures in PBEsol, corrected for its size, and set against HSE06's band edges", "program": "VASP 6.6.1, with our DFT code for the band edges and the permittivity, and pydefect 0.10.1 for the correction", "known_error": "Twenty-four acceptors' levels were 0.26 eV from measured ones on average, and mostly too deep, and localised holes were up to 0.8 eV too deep; formation energies were 0.5 eV off for Schottky and Frenkel pairs, nearly all in halides, and a like calculation of neutral oxygen vacancies was 0.8 eV off."}, "notes": ["N₂ and O₂ are taken as no richer than at 1000 K and 1 bar, and all else is at 0 K.", "Only the nearest neighbours are listed, so longer bonds may be left out.", "The remaining notes are on the crystal's structure and ground state.", "r²SCAN binds monovalent Cu in oxides too weakly against divalent Cu and the metal, by about 0.1 eV for each Cu atom in our test against measurement. So it makes Cu₂O unstable against CuO and Cu, though the real one is stable.", "r²SCAN puts Cu's and Ag's filled d levels too high, so such a compound's gap is typically 0.8 to 1.5 eV too narrow, and can close."], "caution": "Some of these results are doubtful; see the notes after them.", "structure": {"cell": {"a": 9.545, "b": 8.549, "c": 6.746, "beta": 90.47}, "sites": [["Cu", "4g", 0, 0.1536, 0], ["Cu", "4i", 0.2184, 0, 0.2057], ["Nb", "4h", 0, 0.2015, 0.5], ["Nb", "4i", 0.2519, 0, 0.7297], ["O", "4i", 0.1287, 0, 0.4435], ["O", "4i", 0.3161, 0, 0.9803], ["O", "8j", 0.0956, 0.1636, 0.761], ["O", "8j", 0.131, 0.3381, 0.3913]], "relaxed_in": "r²SCAN", "starting_structure": "a measured one from the Crystallography Open Database"}, "values": {"host_band_gap_eV": 2.21, "stable_charges": [0, -1], "further_charges_may_be_stable": true, "transition_levels": [{"charges": "0/-1", "above_valence_band_eV": 0.48, "below_conduction_band_eV": 1.72, "kind": "hole localised at the defect"}], "formation_energy_with_fermi_level_at_valence_band_top_eV": {"0": 3.67, "-1": 4.16}, "formation_energy_with_fermi_level_in_mid_gap_eV": 3.06, "growth_for_these_energies": {"favours_the_defect": "most", "chemical_potentials_from_elements_at_0_K_eV": {"N": -1.03, "O": -1.54}, "in_equilibrium_with": ["the phases into which the crystal would decompose, in its place", "elemental Cu", "N₂ gas at 1000 K and 1 bar", "solid Nb₂O₅ from the Materials Project"]}, "unpaired_electrons": {"0": 1, "-1": 0}}, "ground_state": {"method": "r²SCAN", "program": "our DFT code", "energy_above_hull_meV_per_atom": 32, "magnetic_order": "none"}, "notes_on_the_results": {"notes": ["Charges from +1 to −1 were calculated, in a supercell of 80 atoms whose images lie 10.9 Å apart. There, at one mean-value k-point, away from Γ, VASP relaxed eight defect structures with PBEsol, and then, with r²SCAN, the best at each charge that the defect held. A relaxation stops, often at its first step in the second functional, once it is predicted to gain under 4 meV more in the first or 8 meV in the second, and that gain is counted. One that runs out of steps may have up to 50 meV left. The size correction (after Kumagai and Oba) uses a static permittivity of 10 to 26 by axis. Of three sites it is on the one that is lowest at a charge of −1, by 0.00 and 0.56 eV in PBEsol. Its other charges were started only there, and on another site its levels may differ. Of the four sites that O has, only three were calculated.", "Aligned by the mean electrostatic potential, HSE06's valence-band top lies 0.71 eV below r²SCAN's, and its conduction-band bottom 0.26 eV above r²SCAN's, whose gap is 1.24 eV with the supercell's settings. Unless it is said below, a deep level stays put while those edges move, so its depth changes by that edge's shift.", "At the level (0/−1) the hole is localised on and around one Cu (one with 2 O neighbours). Its energy is taken from the orbital that it empties, in the distorted cell with that orbital filled, since r²SCAN would spread it out, and moves with the valence-band top from r²SCAN to HSE06. In our tests holes that spread this far over their neighbours came out 0.2 to 0.3 eV too deep in a cell of the usual size. It isn't known whether the defect can turn positive, since no starting structure put a second hole into the first one's distortion.", "At a charge of −1, it has 1 Cu at 1.82 Å and 3 Nb at 2.02 to 2.36 Å, where O had 1 Cu at 1.82 Å and 3 Nb at 2.15 to 2.25 Å. At a charge of 0 the defect has the localised hole. 27% of its orbital is on one Cu, with 56% in all on three more Cu, up to 4.9 Å away. The first Cu's 2 bonds to O, of 1.79 to 1.82 Å, shorten by 0.01 Å.", "These energies put the crystal 32 meV per atom above its competing phases of other formulas, so it is taken as level with them, which narrows the chemical potentials' range or fixes them.", "The following capture's numbers are only for information, and aren't settled, since the carrier is loosely trapped, and in GaN such a one's emission came out 0.8 eV too low. At a charge of 0 the defect can capture an electron from the conduction-band bottom, which frees 1.72 eV. The atoms then move, by 1.8 amu^½ Å in mass-weighted distance, and give 0.32 eV to phonons, so the emission peaks at 1.40 eV. Of that relaxation, 0.20 eV is the correction for the cell's size, mostly for the ions' polarisation beyond it. The motion and its forces are only those within the cell. By the forces that set off that motion, the phonons' mean energy is 66 meV, and so the Huang–Rhys factor is 4.8. That makes the band 0.34 eV wide at half its height in the cold, and 0.37 eV at 300 K. The two states' parabolas cross 1.5 eV up, which is the classical barrier to capture without light. Any error in HSE06's gap passes into these energies.", "By this method a hole also traps itself in the perfect crystal, by perhaps 0.29 eV, so no more than the rest of its depth binds it to the defect."]}, "run_times": {"this_property": ["Our DFT code, r²SCAN single point (20 atoms, 36 k-points): 9 s on 4 vCPUs (AMD EPYC).", "Our DFT code, HSE06 single point with band energies (20 atoms, 75 k-points, bands at 5 k-points): 4.6 min on 16 vCPUs (AMD EPYC).", "Our DFT code, r²SCAN single point with band energies (20 atoms, 72 k-points, bands at 4 k-points): 12 s on 4 vCPUs (AMD EPYC).", "Our DFT code, r²SCAN DFPT Γ-point phonons, permittivity and Born charges with their ground state (20 atoms, 96 k-points, further k-points of its own for the field's response): 1.8 min on 16 vCPUs (AMD EPYC).", "pydefect, finite-size charge corrections, 13 runs: 2 to 3 s each on 4 vCPUs, summing to 36 s.", "Its runs, timed or not, include those on the perfect crystal, and any on an element, but not those behind its hull of competing phases."]}}